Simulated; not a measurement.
{"film": "amorphous SiO₂ with one OH group to six Si", "gas": "NH₃", "method": "Plane-wave PAW DFT in VASP 6.6.1, at Γ, in fixed periodic cells with one neutral molecule or atom of the gas. The learned potential PET-MAD-S 1.6, with D3, proposed the sites and paths, and chose the optimiser's steps. Any structure here was then relaxed on r²SCAN+rVV10's own forces, with a cutoff of 400 eV and VASP's standard PAW datasets for most non-metals. Those settings also gave the vibrations, and leave multiple bonds such as N₂'s about 1% too long. Energies are single points at those structures, with more accurate datasets and a cutoff of 600 eV, in r²SCAN+rVV10, rev-vdW-DF2, PBE0-D3(BJ) and r²SCAN. The last lacks long-range dispersion, and any of them may prefer another site or path than the first's. Spin is assumed to be absent. Energies have no zero-point or thermal term, unless they say so.", "cells": "The film is modelled by 5 periodic cells, with no surface, which were chosen from 12 for a low energy and a wide gap. Each was built from chosen groups, with no dangling bond, by Wooten, Winer and Weaire's bond switching on our own rough springs, at a chosen 2.15 g/cm³, so its chemistry is assumed, and a deposited film has more defects. The learned potential PET-MAD-S 1.6 then relaxed each, with or without a brief anneal, and kept whichever of 60 or more local disturbances lowered it, and r²SCAN+rVV10 relaxed it to zero stress. This case tried 5 of them, with their atoms relaxed again in VASP.", "check_against_measurements": "This case has no verdict of its own. r²SCAN+rVV10's medians, with zero-point energy, were compared with measurements by marks that were set beforehand. Plain, melt-quenched amorphous SiO₂ passes, against silica glass. For He, Ne, H₂, O₂, Ar and N₂ the barriers to diffusion are off by 0.11 eV (14%) on average, and the permeabilities, at 200 to 1,000 °C, by a factor of 5. With Kr too, the permeabilities' activation energies are off by 0.16 eV (19%). Ar's barriers are too high, and O₂'s and N₂'s too low. SiO₂ of ordinary density that was built by bond switching is too open: its permeabilities are about 30 times too high, and their activation energies just miss their mark of 25%. A looser set of four barriers to diffusion, whose real films may differ from these cells, is off by 44%, and misses its mark of 35%. He's in amorphous ZrSiO₄ is within 1%, and water's is too low by under 10% in SiO₂ and by about a quarter in porous SiCOH, but H₂'s in hydrogenated carbon is six times too high. Against membranes that probably have pores or defects, with no mark, the activation energies of He and H₂ in SiC:H are six to eight times too high, and in the most methylated SiCOH, He's is about 20% too high and CO₂'s a third of the measured one. So a deposited film may pass a gas far more easily than these cells do.", "known_errors": "These are of the barrier to permeation in r²SCAN+rVV10, with percentages of the values' mean size. A case's cells scatter by 0.42 eV (37%) on average, as a standard deviation, so a median of five is itself rough. In cells of 22 films, nearly all of light elements, eight k-points or single points in a second code (our DFT code) each moved it by under 0.01 eV (under 1%) on average. Relaxing at the final settings moved it by 0.02 eV (1%), mostly through one cell that fell by a fifth. In the learned potential, eight copies of the cell with one molecule lowered it by 0.04 eV (3%) on average, and by up to 0.12 eV, in the 20 that converged. A harder search from another seed gave the same value, to 0.03 eV, in 24 of 28 cells, a lower one in two, a higher one in one, and no path in one. ", "film_alone": {"atoms_in_a_cell": {"Si": 36, "O": 75, "H": 6}, "density_g_per_cm3": 2.19, "median_gap_at_Γ_eV": {"r²SCAN+rVV10": 6.13, "rev-vdW-DF2": 5.36, "PBE0-D3(BJ)": 8.2, "r²SCAN": 6.26}}, "definitions": "A cell's path is the lowest that was found on which the gas can go on without end, in any one direction, through the periodic film. A window is a narrow place between two voids, and a top is a maximum of the energy along a path. The barrier to permeation is the highest top's energy minus the free gas's, and is negative where the whole path lies below that. The barrier to diffusion is that top's energy minus the cell's lowest site's, for a gas that has come to equilibrium among the sites. The gas has to stay whole, with no new covalent bond, though it may bind to a metal's ion, and H₂O, NH₃, HF and H₂ to any cation. Nothing here includes pinholes, cracks, grain boundaries, pores wider than a cell or transport after a reaction, any of which can carry far more in a real film. The potential searched the windows, dropping any hop in which the gas reacts, and it alone shows that a path joins up. DFT converged those of its tops that could be the highest, and their rivals, and then relaxed to both sides of the highest. A ring is a loop of the film's bonds at that top. The gas is followed in straight lines from the top to the minima on both sides, and may cross the smallest ring well before or after the top, which counts only if that ring is still whole. A larger ring is also named if one was found around the gas at the top. A top's lowest vibration is taken for the one along the path, and is left out. The gas's vibrations are harmonic, with the film held. One whose force constant is negative or under 0.05 eV/Å² is listed as soft, and is raised to that wherever it's used. The film's strain energy is that of its atoms as they stand, with the gas taken away, minus the relaxed film's. Two of the film's atoms count as bonded up to 0.33 Å beyond their covalent radii's sum, but not a metal to a metal, Si or Ge, nor two cations that only share an edge. A bond is listed as broken or made only if their distance also changes by more than 0.5 Å.", "cells_with_a_value": 5, "doubts": ["Some of these results are doubtful; see the notes after them."], "median_barrier_to_permeation_eV": {"r²SCAN+rVV10": 0.23, "rev-vdW-DF2": 0.37, "PBE0-D3(BJ)": 0.26, "r²SCAN": 0.47}, "methods_with_dispersion_agree_on_that": {"on_the_sign": true, "spread_eV": 0.14, "as_a_percent_of_r²SCAN+rVV10's": 61}, "median_barrier_to_diffusion_eV": {"r²SCAN+rVV10": 1.02, "rev-vdW-DF2": 1.08, "PBE0-D3(BJ)": 0.99, "r²SCAN": 1.03}, "r²SCAN+rVV10's_medians_with_the_gas's_zero-point_energy_eV": {"permeation": 0.4, "diffusion": 1.08}, "rough_permeability": {"about": "By transition-state theory at each cell's highest top alone: (kT/h) × (q_top/q_gas) × exp(−E/kT) × L²/(3V) ÷ RT. E is the barrier to permeation with no zero-point energy, L the path's repeat and V the cell's volume. q_top is the partition function of the gas's vibrations there, less the lowest, and q_gas the free ideal gas's in a unit volume, both from the bottoms of their wells. Every method takes r²SCAN+rVV10's vibrations. For a dilute gas, the flux through a film is this times the difference in pressure, divided by the thickness. It leaves out other paths and tops, tunnelling, the film's own motion and any change in the film on heating. It's therefore uncertain by a power of ten at best, and by many where the barrier is high, the film is cold or the cells differ. At 25 °C the median cell's lowest site would be half full at about 1e-1 Pa, above which the gas isn't dilute and this may not hold.", "median_log10_of_mol_per_m_s_Pa": {"25 °C": {"r²SCAN+rVV10": -22.3, "rev-vdW-DF2": -24.6, "PBE0-D3(BJ)": -22.5, "r²SCAN": -26.4}, "200 °C": {"r²SCAN+rVV10": -20.0, "rev-vdW-DF2": -21.3, "PBE0-D3(BJ)": -20.2, "r²SCAN": -22.7}, "400 °C": {"r²SCAN+rVV10": -18.8, "rev-vdW-DF2": -19.5, "PBE0-D3(BJ)": -19.0, "r²SCAN": -20.6}}, "r²SCAN+rVV10's_in_each_cell": {"25 °C": [-26.1, -13.8, -22.9, -20.2, -22.3], "200 °C": [-22.5, -14.1, -20.2, -18.4, -20.0], "400 °C": [-20.6, -14.1, -18.8, -17.5, -18.9]}}, "by_cell": {"cell 1": {"search": "The potential tried 71 windows and relaxed 94 hops among 95 sites, in 64,967 force calls. The path repeats after 12.0 Å. DFT was run at 1 of its 11 tops, and at 8 of rival paths. It found a dip beside the highest, and so searched on beyond that.", "highest_top": {"energy_above_the_free_gas_eV": {"r²SCAN+rVV10": 0.47, "rev-vdW-DF2": 0.53, "PBE0-D3(BJ)": 0.56, "r²SCAN": 0.74}, "r²SCAN+rVV10": {"it_is": "a structure that was relaxed across the path, where the energy was still rising", "zero-point_energy_above_the_free_gas's_eV": 0.16, "gas's_wavenumbers_per_cm": [300, 330, 400, 720, 770, 1320, 1630, 1670, 3380, 3470, 3480], "gas's_bonds_Å": [1.024, 1.024, 1.025], "nearest_contacts_Å": "H···O 2.01, H···O 2.02, H···H 2.05, N···Si 2.07, H···H 2.17, H···O 2.38", "gas's_Bader_charge": 0.04, "from_its_centre_to_the_untouched_film's_nearest_atom_Å": 0.6, "film's_largest_move_Å": "O 2.10", "film's_strain_energy_eV": 2.17, "film's_bonds_changed": "none", "gas's_atoms_from_its_centre_Å": "N 0.05 -0.02 0.04; H -0.57 0.58 0.59; H 0.31 0.53 -0.79; H -0.50 -0.82 -0.29", "film's_atoms_within_4_Å_of_that_centre": "Si 1.84 -0.49 0.96; H 1.17 1.76 1.11; H -1.45 -1.26 1.47; O 1.89 -1.67 -0.24; O 1.92 1.17 1.18; O -1.70 -1.98 0.86; O -0.82 1.71 2.23; O 1.30 -1.07 2.43; O 0.03 -2.34 -2.04; Si 1.64 -2.10 -1.77; O -3.18 0.47 0.80; O -0.46 2.84 -1.90; O -0.08 3.50 0.57; H -3.20 1.42 1.00; O 1.99 2.93 -0.91; O 2.21 -0.93 -2.76; O -1.65 -0.57 3.24; O 3.53 -0.53 1.19; Si -1.20 3.19 1.70; Si 0.56 3.66 -0.91; Si -1.00 0.87 3.62"}}, "barrier_to_diffusion_eV": {"r²SCAN+rVV10": 1.34, "rev-vdW-DF2": 1.32, "PBE0-D3(BJ)": 1.39, "r²SCAN": 1.39}}, "cell 2": {"search": "The potential tried 72 windows and relaxed 78 hops among 74 sites, in 61,872 force calls. The path repeats after 11.8 Å. DFT was run at 2 of its 12 tops, and at 5 of rival paths. It found a dip beside the highest, and so searched on beyond that.", "highest_top": {"energy_above_the_free_gas_eV": {"r²SCAN+rVV10": -0.11, "rev-vdW-DF2": 0.0, "PBE0-D3(BJ)": -0.12, "r²SCAN": 0.1}, "r²SCAN+rVV10": {"it_is": "a converged saddle", "zero-point_energy_above_the_free_gas's_eV": 0.06, "gas's_wavenumbers_per_cm": ["soft", 130, 170, 260, 350, 1120, 1630, 1660, 3430, 3530, 3550], "gas's_bonds_Å": [1.019, 1.02, 1.022], "nearest_contacts_Å": "H···O 2.18, H···O 2.51, H···O 2.55, H···H 2.56, H···H 2.74, H···O 2.85", "gas's_Bader_charge": 0.01, "from_its_centre_to_the_untouched_film's_nearest_atom_Å": 2.04, "film's_largest_move_Å": "H 2.38", "film's_strain_energy_eV": 0.47, "part_of_that_which_stays_once_the_film_is_relaxed_without_the_gas_eV": 0.05, "film's_bonds_changed": "none", "gas's_atoms_from_its_centre_Å": "N -0.07 0.02 -0.01; H 0.31 -0.66 -0.68; H 0.59 0.80 -0.03; H 0.03 -0.42 0.90", "film's_atoms_within_4_Å_of_that_centre": "H -2.10 1.19 1.50; O -2.10 -1.57 1.52; O 1.45 2.36 -1.28; O 1.30 0.61 2.85; O -2.98 -1.03 -0.98; O -1.39 -0.40 -2.98; H 2.33 2.01 -1.45; O 3.19 -0.36 1.18; O -2.64 1.50 -1.61; Si -2.71 0.00 -2.16; H -0.24 -3.52 0.12; Si -2.89 -2.08 0.21; O -2.70 0.93 2.21; O 1.12 -0.74 -3.49; O 1.51 -2.88 -2.01; Si -2.68 -0.61 2.69; O 0.67 -3.78 0.34; Si 0.52 2.87 -2.52; Si -0.17 0.16 -3.86; Si 2.75 -0.09 2.72; O 0.25 2.98 2.47; O 0.15 1.70 -3.56; O -2.05 -3.37 -0.33"}}, "barrier_to_diffusion_eV": {"r²SCAN+rVV10": 0.73, "rev-vdW-DF2": 0.84, "PBE0-D3(BJ)": 0.71, "r²SCAN": 0.74}, "the_step_across_that_top_in_r²SCAN+rVV10": {"gas's_move_Å": 2.6, "film's_largest_move_Å": 1.5, "smallest_ring_found_that_the_gas_passes_through": "Si₁₃O₁₃", "top_above_the_minima_on_its_two_sides,_at_the_relaxations'_settings_eV": [0.18, 0.25]}}, "cell 3": {"search": "The potential tried 70 windows and relaxed 84 hops among 88 sites, in 67,682 force calls. The path repeats after 11.7 Å. DFT was run at 4 of its 11 tops, and at 10 of rival paths.", "highest_top": {"energy_above_the_free_gas_eV": {"r²SCAN+rVV10": 0.33, "rev-vdW-DF2": 0.43, "PBE0-D3(BJ)": 0.4, "r²SCAN": 0.58}, "r²SCAN+rVV10": {"zero-point_energy_above_the_free_gas's_eV": 0.12, "gas's_wavenumbers_per_cm": [200, 260, 320, 460, 470, 1170, 1650, 1690, 3480, 3570, 3600], "gas's_bonds_Å": [1.014, 1.016, 1.019], "nearest_contacts_Å": "H···O 2.02, H···O 2.13, H···O 2.14, H···O 2.22, H···O 2.55, H···O 2.67", "gas's_Bader_charge": 0.02, "from_its_centre_to_the_untouched_film's_nearest_atom_Å": 2.21, "film's_largest_move_Å": "H 1.28", "film's_strain_energy_eV": 0.52, "part_of_that_which_stays_once_the_film_is_relaxed_without_the_gas_eV": 0.04, "film's_bonds_changed": "none", "gas's_atoms_from_its_centre_Å": "N 0.04 -0.01 0.06; H 0.44 -0.39 -0.79; H -0.91 -0.39 0.09; H -0.07 0.98 -0.11", "film's_atoms_within_4_Å_of_that_centre": "O -1.12 -1.64 1.82; O 0.74 1.73 -1.93; O -0.86 1.16 2.31; O 1.74 -1.77 -1.51; Si -0.80 -0.38 2.82; O -1.28 2.79 0.34; O 2.93 0.56 -1.03; O 0.36 -3.20 0.19; O -1.55 0.72 -2.80; Si -0.40 -3.09 1.61; Si 2.35 1.74 -1.96; Si 3.15 -1.02 -1.23; H 2.68 1.16 2.03; Si -1.58 2.56 1.92; Si -0.40 1.82 -3.06; O -3.26 -0.75 -1.39; Si 1.10 -3.23 -1.23; O 0.62 -0.70 3.55; H -1.35 3.67 -0.04"}}, "barrier_to_diffusion_eV": {"r²SCAN+rVV10": 1.25, "rev-vdW-DF2": 1.34, "PBE0-D3(BJ)": 1.27, "r²SCAN": 1.28}, "the_step_across_that_top_in_r²SCAN+rVV10": {"gas's_move_Å": 1.7, "film's_largest_move_Å": 1.4, "smallest_ring_found_that_the_gas_passes_through": "Si₁₁O₁₁", "top_above_the_minima_on_its_two_sides,_at_the_relaxations'_settings_eV": [0.69, 0.01]}}, "cell 4": {"search": "The potential tried 71 windows and relaxed 104 hops among 83 sites, in 70,967 force calls. The path repeats after 12.1 Å. DFT was run at 3 of its 8 tops, and at 7 of rival paths.", "highest_top": {"energy_above_the_free_gas_eV": {"r²SCAN+rVV10": 0.19, "rev-vdW-DF2": 0.35, "PBE0-D3(BJ)": 0.26, "r²SCAN": 0.43}, "r²SCAN+rVV10": {"it_is": "a converged saddle", "zero-point_energy_above_the_free_gas's_eV": 0.1, "gas's_wavenumbers_per_cm": [190, 240, 310, 340, 460, 1180, 1650, 1670, 3460, 3550, 3580], "gas's_bonds_Å": [1.017, 1.018, 1.018], "nearest_contacts_Å": "H···O 1.88, H···O 2.18, H···H 2.49, H···O 2.53, H···O 2.60, H···Si 2.61", "gas's_Bader_charge": 0.01, "from_its_centre_to_the_untouched_film's_nearest_atom_Å": 2.37, "film's_largest_move_Å": "O 0.37", "film's_strain_energy_eV": 0.3, "film's_bonds_changed": "none", "gas's_atoms_from_its_centre_Å": "N -0.03 0.06 0.04; H -0.15 -0.85 0.48; H -0.46 -0.03 -0.87; H 0.97 0.11 -0.15", "film's_atoms_within_4_Å_of_that_centre": "O 0.78 0.77 -2.48; O -0.94 0.21 2.63; O -0.73 -2.27 1.56; O 1.01 2.68 -0.58; O 1.00 -1.85 -2.13; Si 1.04 2.88 1.01; O -0.44 2.73 1.67; O 2.01 1.85 1.78; Si 0.77 2.36 -2.14; Si 1.65 -0.53 -2.83; Si -1.37 -1.33 2.74; Si -1.43 1.74 2.52; H -1.26 -2.98 1.16; O -2.88 1.83 1.82; O 3.16 -0.30 -2.29; O -0.66 2.95 -2.60"}}, "barrier_to_diffusion_eV": {"r²SCAN+rVV10": 0.93, "rev-vdW-DF2": 1.03, "PBE0-D3(BJ)": 0.94, "r²SCAN": 0.94}, "the_step_across_that_top_in_r²SCAN+rVV10": {"gas's_move_Å": 3.8, "film's_largest_move_Å": 0.2, "smallest_ring_found_that_the_gas_passes_through": "Si₁₀O₁₀", "top_above_the_minima_on_its_two_sides,_at_the_relaxations'_settings_eV": [0.67, 0.39]}}, "cell 5": {"search": "The potential tried 73 windows and relaxed 62 hops among 100 sites, in 48,735 force calls. The path repeats after 12.0 Å. DFT was run at 2 of its 11 tops, and at 1 of rival paths.", "highest_top": {"energy_above_the_free_gas_eV": {"r²SCAN+rVV10": 0.23, "rev-vdW-DF2": 0.37, "PBE0-D3(BJ)": 0.24, "r²SCAN": 0.47}, "r²SCAN+rVV10": {"it_is": "a converged saddle", "zero-point_energy_above_the_free_gas's_eV": 0.17, "gas's_wavenumbers_per_cm": [220, 370, 520, 780, 900, 1360, 1620, 1650, 3360, 3460, 3500], "gas's_bonds_Å": [1.023, 1.023, 1.026], "nearest_contacts_Å": "H···O 1.88, N···Si 1.92, H···O 2.19, H···O 2.21, N···O 2.39, H···O 2.44", "gas's_Bader_charge": 0.06, "from_its_centre_to_the_untouched_film's_nearest_atom_Å": 1.73, "film's_largest_move_Å": "H 2.00", "film's_strain_energy_eV": 2.27, "part_of_that_which_stays_once_the_film_is_relaxed_without_the_gas_eV": 0.12, "film's_bonds_changed": "none", "gas's_atoms_from_its_centre_Å": "N 0.02 -0.06 0.02; H 0.42 0.22 -0.88; H -0.99 0.04 -0.11; H 0.33 0.61 0.73", "film's_atoms_within_4_Å_of_that_centre": "Si 0.53 -1.88 0.39; O 1.10 -1.16 1.80; O -0.51 -2.22 -0.88; O 0.34 2.39 1.34; O -0.99 2.45 -0.93; O 2.00 -2.10 -0.39; O -0.17 0.90 -2.87; O 1.65 -0.86 -2.69; Si -0.83 3.17 0.50; Si -1.56 -2.26 -2.05; O -0.04 -3.23 1.22; Si -0.35 2.44 -2.43; Si 0.32 -0.50 -3.51; H 0.60 2.77 2.19; O -2.94 -1.45 -1.69; Si 2.34 -2.14 -1.97; O -0.89 -1.56 -3.36; Si 1.97 -1.73 3.01; O -2.26 3.04 1.28"}}, "barrier_to_diffusion_eV": {"r²SCAN+rVV10": 1.02, "rev-vdW-DF2": 1.08, "PBE0-D3(BJ)": 0.99, "r²SCAN": 1.03}, "the_step_across_that_top_in_r²SCAN+rVV10": {"gas's_move_Å": 3.4, "film's_largest_move_Å": 0.4, "smallest_ring_found_that_the_gas_passes_through": "Si₉O₉", "top_above_the_minima_on_its_two_sides,_at_the_relaxations'_settings_eV": [0.34, 0.47]}}}, "notes_on_the_results": {"doubts": ["The relaxations from the two sides of cell 1's highest top ended in about the same place, so DFT hasn't shown what it joins.", "At cell 1's highest top, no saddle was accepted, and the energy was still rising along the proposed direction, so that value could be too low or too high.", "In r²SCAN+rVV10 the gas stops in a dip beside cell 1's highest top, and the top beyond that dip wasn't found, so the value is only a lower bound for that path.", "The search in cell 1 stopped at its limit, so a lower path is more likely to have been missed there.", "In cell 2, r²SCAN+rVV10 confirmed no saddle at 1 of the path's tops, and slid well aside and below the proposal there, so the value may be too low.", "The search in cell 2 stopped at its limit, so a lower path is more likely to have been missed there.", "The search in cell 3 stopped at its limit, so a lower path is more likely to have been missed there.", "The search in cell 4 stopped at its limit, so a lower path is more likely to have been missed there."]}, "run_times": ["r²SCAN+rVV10 relaxation and vibrations of the free gas, in VASP (4 atoms): 650 s on 16 vCPUs (Intel Xeon).", "single points in r²SCAN+rVV10, then rev-vdW-DF2, then r²SCAN, then PBE0-D3(BJ), in VASP, 16 runs (4 to 121 atoms): 165 to 2,129 s each on 16 vCPUs (AMD EPYC, Intel Xeon).", "r²SCAN+rVV10 relaxation of the film alone, in VASP, 11 runs (117 atoms): 204 to 2,858 s each on 16 vCPUs (AMD EPYC, Intel Xeon).", "the search for sites and paths with the learned potential PET-MAD-S 1.6, 5 runs (121 atoms): 7,362 to 11,345 s each on 16 vCPUs (AMD EPYC).", "r²SCAN+rVV10 relaxation of the gas at a site, in VASP, 18 runs (121 atoms): 153 to 576 s each on 16 vCPUs (AMD EPYC, Intel Xeon).", "r²SCAN+rVV10 search for the saddle at a top, in VASP, 46 runs (121 atoms): 337 to 4,803 s each on 16 vCPUs (AMD EPYC, Intel Xeon).", "r²SCAN+rVV10 relaxations from both sides of the highest top, in VASP, 7 runs (121 atoms): 565 to 1,562 s each on 16 vCPUs (AMD EPYC, Intel Xeon).", "single points in r²SCAN+rVV10, in VASP, 10 runs (117 atoms): 240 to 468 s each on 16 vCPUs (AMD EPYC, Intel Xeon).", "r²SCAN+rVV10 vibrations of the gas in the held film, in VASP, 10 runs (121 atoms): 911 to 2,744 s each on 16 vCPUs (AMD EPYC, Intel Xeon)."]}